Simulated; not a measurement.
{"formula": "Cu2InGaS4", "space_group": "I-4", "property": "doping limits", "method": {"name": "r²SCAN supercells of the charged native defects, at one k-point, corrected for their size, and set against HSE06's band edges", "program": "VASP 6.6.1, with our DFT code for the band edges and the permittivity, and pydefect 0.10.1 for the correction", "known_error": "Where two crystals' limits differed by 0.75 eV or more, the one with the lower value had reached the higher measured carrier density in 26 of 26 p-type pairs, mostly against three oxides, and 36 of 47 n-type ones, and in wide gaps the limits can be too hopeful by 0.7 eV or more."}, "notes": ["The limits are from vacancies of Cu, In, Ga and S; interstitial Cu, In, Ga and S; the antisites S on Cu, S on Ga, S on In, Cu on S, Ga on S, Ga on Cu, In on S, In on Cu, Cu on Ga, Cu on In, Ga on In and In on Ga. Net charges are in brackets, with any spin. With its electrons paired, each is taken at its usual charges, or, if it has none, at growing charges of both signs, up to one that is too great for it, and beyond 4 only as far as its ions' full charges lead. Unpaired electrons are tried where one of those states has a level for them. A listed state needn't be the defect's stable one anywhere in the gap, and at a high charge may include carriers that the host traps beside it. The supercell has 48 atoms, and its images lie 10.1 Å apart. There, at one mean-value k-point, away from Γ, VASP relaxed 93 defect structures with PBEsol, and then, with r²SCAN, each defect's best at each charge that it held. A relaxation stops, often at its first step in the second functional, once it is predicted to gain under 4 meV more in the first or 8 meV in the second, and that gain is counted. One that runs out of steps may have up to 50 meV left. The size correction (after Kumagai and Oba) uses a static permittivity of 10.3 to 10.9 by axis.", "A limit is the Fermi level at which the first of these native defects costs nothing, and says nothing of whether a dopant dissolves or is shallow.", "The remaining notes are on the crystal's structure and ground state.", "r²SCAN puts Cu's and Ag's filled d levels too high, so such a compound's gap is typically 0.6 to 1.1 eV too narrow, and can close."], "values": {"host_band_gap_eV": 1.67, "p_type_limit_above_valence_band_eV": -0.17, "n_type_limit_below_conduction_band_eV": 0.2, "growth_for_these_limits": "the best for each doping"}, "structure": {"cell": {"a": 5.416, "c": 10.839}, "sites": [["Cu", "2a", 0, 0, 0], ["Cu", "2c", 0, 0.5, 0.25], ["In", "2b", 0, 0, 0.5], ["Ga", "2d", 0, 0.5, 0.75], ["S", "8g", 0.2342, 0.2363, 0.8685]], "relaxed_in": "r²SCAN", "starting_structure": "a calculated one from the Open Quantum Materials Database"}, "ground_state": {"method": "r²SCAN", "program": "our DFT code", "energy_above_hull_meV_per_atom": 4, "magnetic_order": "none"}, "notes_on_the_results": {"notes": ["Aligned by the mean electrostatic potential, HSE06's valence-band top lies 0.71 eV below r²SCAN's, and its conduction-band bottom 0.15 eV above r²SCAN's, whose gap is 0.81 eV with the supercell's settings. The chemical potentials are bounded by the crystal's competing phases, calculated in our DFT code with r²SCAN at 0 K. Any lower form of its own formula is ignored. These energies put the crystal 4 meV per atom above its competing phases of other formulas, which is within the functional's error, so it is taken as level with them, which narrows the chemical potentials' range or fixes them.", "p-type limit: −0.17 eV, counted from the valence-band top into the gap, and so inside the band. Only with the Fermi level there would In on Cu (2+) cost nothing. By HSE06's edges that is too near the edge to tell whether p-type doping is hindered. This is with chemical potentials, counted from the elements at 0 K, of −0.58 eV for Cu, −1.83 eV for In, −2.11 eV for Ga and −0.08 eV for S, in equilibrium with solid CuGaS₂ from the Materials Project, solid CuInS₂ from the Materials Project, solid Cu₂GaS₃ from Alexandria and solid CuIn₅S₈ from the Materials Project. The limit depends on how stable solid Cu₂GaS₃ really is, for which only a predicted structure was used.", "In that growth, with the Fermi level at the valence-band top, the formation energies, in the order in which the donors would pin it, are 0.33 eV for In on Cu (2+), 0.38 eV for Ga on Cu (2+), 3.23 eV for interstitial Ga (3+), 1.15 eV for interstitial Cu (+), 3.65 eV for interstitial In (3+), 5.07 eV for In on S (3+), 1.70 eV for In on Cu (+, spin 1/2), 1.74 eV for S on In (+), 3.58 eV for In on S (2+, spin 1/2), 1.82 eV for S on Ga (+), 5.64 eV for Ga on S (3+), 1.92 eV for S on Cu (+), 2.02 eV for Ga on Cu (+, spin 1/2), 4.08 eV for interstitial In (2+, spin 1/2), 4.38 eV for interstitial Ga (2+, spin 1/2), 4.69 eV for Ga on S (2+, spin 1/2), 2.84 eV for Cu on S (+), 3.86 eV for In on S (+), 4.13 eV for Ga on S (+), 4.16 eV for interstitial Ga (+) and 4.73 eV for interstitial In (+). Where a defect costs more at a greater charge, by these energies it never takes that charge with the Fermi level in the gap. In on Cu (2+) has 4 S at 2.49 Å, where Cu had 4 S at 2.32 Å.", "n-type limit: 0.20 eV, counted from the conduction-band bottom into the gap. With the Fermi level there, the Cu vacancy (−) and Cu on In (2−) cost nothing. By HSE06's edges that is too near the edge to tell whether n-type doping is hindered. This is with chemical potentials, counted from the elements at 0 K, of 0.00 eV for Cu, −0.69 eV for In, −0.97 eV for Ga and −0.94 eV for S, in equilibrium with elemental Cu, solid CuGaS₂ from the Materials Project and solid CuInS₂ from the Materials Project.", "In that growth, with the Fermi level at the conduction-band bottom, the formation energies, in the order in which the acceptors would pin it, are −0.20 eV for the Cu vacancy (−), −0.39 eV for Cu on In (2−), −0.32 eV for Cu on Ga (2−), −0.06 eV for Cu on Ga (−, spin 1/2), −0.06 eV for Cu on In (−, spin 1/2), 0.93 eV for the In vacancy (3−), 0.99 eV for the Ga vacancy (3−), 1.04 eV for the Ga vacancy (2−, spin 1/2), 1.06 eV for the In vacancy (2−, spin 1/2), 1.46 eV for Ga on In (2−), 1.89 eV for the S vacancy (2−), 3.21 eV for Cu on S (3−), 4.38 eV for Cu on S (4−, spin 1/2), 4.30 eV for In on S (3−), 4.78 eV for Ga on S (3−), 1.63 eV for the S vacancy (−, spin 1/2), 3.43 eV for interstitial S (2−), 3.47 eV for Ga on S (2−, spin 1/2), 2.20 eV for Cu on S (−), 2.89 eV for Ga on S (−), 3.06 eV for In on S (−) and 3.41 eV for interstitial S (−, spin 1/2). Where a defect costs more at a greater charge, by these energies it never takes that charge with the Fermi level in the gap. Around the Cu vacancy (−), its 4 nearest S (at first 2.30 Å away) move about 0.05 Å inwards.", "The S vacancy (2+), the S vacancy (+), S on Cu (3+), S on Cu (2+), S on Ga (3+), S on Ga (2+), S on In (3+), S on In (2+), Cu on S (3+), Cu on S (2+), Ga on S (5+), Ga on S (4+), In on S (5+) and In on S (4+) are left out, since each doesn't hold that charge here, and takes electrons from the valence band or from distant atoms. Cu on S (2−), Ga on In (−), In on S (2−), In on Ga (2−) and In on Ga (−) are left out, since each doesn't hold that charge here, and gives electrons to the conduction band or to distant atoms. Whether a defect holds a charge was tested only in PBEsol or r²SCAN, so a state that is left out might be held with the Fermi level between r²SCAN's band edge and HSE06's. The p-type limit lies beyond r²SCAN's own band edge, so such a state could pin the Fermi level sooner. A hole or an electron in a wide orbital that is made of a band's own states is taken to move with that band's edge from r²SCAN to HSE06. The formation energies above include that change, which is 0.71 eV for interstitial Ga (2+, spin 1/2), 1.43 eV for Ga on S (3+), 0.71 eV for Ga on S (2+, spin 1/2), 1.43 eV for In on S (3+) and 0.30 eV for Ga on S (3−)."]}, "run_times": {"this_property": ["Our DFT code, r²SCAN single point (8 atoms, 75 k-points): 11 s on 4 vCPUs (AMD EPYC).", "Our DFT code, HSE06 single point (8 atoms, 5×5×5 k-mesh): 37 s on 16 vCPUs (AMD EPYC).", "Our DFT code, r²SCAN single point with band energies (8 atoms, 128 k-points, bands at 4 k-points): 14 s on 4 vCPUs (AMD EPYC).", "Our DFT code, r²SCAN DFPT Γ-point phonons, permittivity and Born charges with their ground state (8 atoms, 245 k-points, further k-points of its own for the field's response): 67 s on 16 vCPUs (AMD EPYC).", "pydefect, finite-size charge corrections, 137 runs: 2 to 4 s each on 4 vCPUs, summing to 6.5 min.", "Its runs, timed or not, include those on the perfect crystal, and any on an element, but not those behind its hull of competing phases."]}}